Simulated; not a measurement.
{"material": "amorphous SiO₂/largely crystalline HfO₂ with an oxide layer of 50% Ta and 50% Y, at 3.6×10¹⁴ cations/cm²", "family": "thinner and thicker dipole layers between amorphous silica and largely crystalline hafnia", "design": {"dopant": "Y", "codopant": "Ta", "share": 50, "cations": 4}, "added_cations_1e14_per_cm2": {"Ta": 1.81, "Y": 1.81}, "method": "Learned potentials made this structure. NEP89 quenched the two films, and PET-MAD relaxed them, and then, with every mass set to 25 u, melted the middle of the stack at 5000 K, held it at 3200 K for 4.5 ps, cooled it to 1400 K in 9 ps and then to 100 K, and relaxed it. r²SCAN at 500 eV (PAW, Γ point, dipole correction) then relaxed it for up to 12 steps, towards 0.12 eV/Å. Atoms tagged 0 stayed where the potentials put them, and those tagged 2 moved as one body. The undoped stacks' and crystalline oxides' values were calculated beforehand in the DFT code, with the same PAW files. A threshold shift is the vacuum step of a blank, which is the same stack with a layer of HfO₂, less this stack's. The blank's layer has as many cations as this one. What HSE06 adds to the blank is taken from a blank with eight. No cell was tested for whether bonds still join the silica to the hafnia.", "check_against_measurements": "At this dose the method failed its check. With La, Al and Y, mean shifts from the blank were 0.165 V off, where predicting no shift gives 0.166, though the three came out in the measured order. From the stack with no layer, which wasn't the check's zero, they were 0.05 V off. The measured values were interpolated or scaled from other doses, and the other elements and quantities are unchecked at this one. Measured with Ta alone, in other stacks: about +0.1 V from a cap of unknown dose (Sato et al., VLSI Symposium 2008). Measured with Y alone, in other stacks: −0.14 V for 0.1 nm of its oxide, and −0.22 V for 0.7 nm (Zheng et al., IEEE Transactions on Electron Devices, 2022).", "limits": "There is no silicon channel, gate metal or fixed charge, and the layer was put at the interface by hand. The potentials have no explicit long-range electrostatics. PET-MAD's energies favour large dipoles more than r²SCAN's do, so it probably exaggerates differences between layers. The slab's free faces can set its gap. The melt's height is fixed by an assumed volume for each oxide, which the added thickness mostly repeats.", "note": "This is one small glass. Its step scatters from glass to glass by 0.6 to 1.2 V, depending on the layer, so only the mean of many is a prediction. A state's shares are as the DFT code divides it among the atoms, and another division would give other shares.", "zero_of_the_shifts": "The blank only adds HfO₂ to HfO₂, which should shift nothing, yet its vacuum step lies 0.21 ± 0.05 V from that of the stack with no layer, for an unknown cause. So the zero of these shifts is unsure by about that much, and those from the blank were mostly more negative than the measured ones. This layer's mean shift is negative from the blank and positive from the stack with no layer, so the calculation doesn't show which way it moves a threshold.", "threshold_shift_of_all_cells_V": {"mean": -0.13, "standard_error": 0.082, "cells": 127, "mean_from_the_stack_with_no_layer": 0.084}, "r2SCAN": {"vacuum_step_hafnia_less_silica_eV": 0.59, "slab_gap_eV": 2.764, "highest_filled_state_shares": {"O": 0.96, "Si": 0.0, "Hf": 0.03, "Y": 0.01, "Ta": 0.0}, "lowest_empty_state_shares": {"O": 0.56, "Si": 0.44, "Hf": 0.0, "Y": 0.0, "Ta": 0.0}, "threshold_shift_V": -2.037, "largest_force_left_eV_per_angstrom": 0.04, "dopants": {"Ta": {"effective_coordination_number": 4.67, "oxygen_bond_angstrom": 1.914, "share_of_its_oxygens_on_Si": 0.0, "share_of_its_oxygens_on_Hf": 0.67}, "Y": {"effective_coordination_number": 5.05, "oxygen_bond_angstrom": 2.248, "share_of_its_oxygens_on_Si": 0.3, "share_of_its_oxygens_on_Hf": 0.6}}, "Si_O_Si_bridges": 46, "oxygens_on_one_Si": 3, "O_O_bonds": 0}, "structure_from_the_learned_potentials": {"cell_angstrom": [10.5, 10.5, 28.0], "elements": "O Si O O O O Si O O O Si O O Si O O Si Si Si O O Si O O O Si Si O Si O O O Si O O Si Si O O Si O Si O Si O O O O Si Si O O Si O O Si O O Si O O O O O O O Si O O O Si O O O Hf O O O O O Hf O O Hf O O Hf O O O Hf O O O Hf O O O Hf O Hf O O O O O O O O O O O Hf O O Hf Hf Hf O O Hf O O Hf Hf Hf Hf Hf Hf Hf O O O Hf Hf Hf O O O O O O Hf O O Y O O O Ta O Ta Y O O O", "tags": "010010001011001101110100101100110100100110001000000100100001011101101111112212221112112212212112212111222112122222112122222121222111111121111212111111111111", "positions_angstrom": [[7.891, 5.193, 6.318], [9.315, 1.798, 10.392], [6.822, 0.282, 8.048], [1.609, 0.13, 7.999], [1.94, 1.437, 10.245], [0.536, 1.276, 5.877], [8.693, 3.921, 6.982], [8.406, 7.182, 8.02], [3.172, 9.223, 11.832], [0.491, 7.145, 7.912], [8.908, 4.636, 10.11], [7.798, 1.802, 9.851], [2.058, 3.404, 5.368], [9.74, 7.282, 8.958], [9.688, 6.071, 10.085], [7.054, 8.884, 9.872], [4.563, 2.6, 8.257], [1.89, 9.522, 12.86], [3.189, 4.951, 11.635], [7.416, 4.782, 10.747], [5.439, 8.671, 7.751], [9.746, 9.38, 11.273], [3.94, 5.146, 5.23], [1.858, 6.798, 5.639], [1.904, 8.462, 14.105], [4.308, 0.776, 5.928], [6.07, 5.645, 10.921], [0.591, 9.006, 12.011], [6.03, 9.64, 8.902], [7.02, 7.79, 5.845], [1.857, 0.567, 13.256], [4.205, 1.154, 11.798], [7.302, 1.797, 8.314], [9.825, 8.69, 9.772], [4.41, 7.724, 5.484], [0.564, 7.515, 6.316], [6.959, 8.566, 11.469], [9.622, 7.086, 5.688], [4.414, 2.258, 5.18], [3.202, 2.132, 10.992], [9.567, 0.523, 11.335], [1.221, 1.483, 8.801], [6.127, 2.892, 8.355], [3.434, 6.524, 5.966], [4.835, 4.991, 11.714], [3.928, 3.719, 7.302], [5.436, 10.142, 5.571], [4.317, 1.161, 7.52], [8.194, 6.815, 6.439], [3.628, 3.622, 5.713], [8.135, 2.38, 7.03], [4.481, 8.469, 17.403], [0.884, 2.815, 6.298], [3.536, 6.479, 7.575], [10.142, 1.513, 9.034], [1.424, 10.497, 6.377], [8.848, 4.271, 8.543], [2.868, 0.084, 5.64], [5.616, 8.594, 6.135], [9.603, 3.349, 10.88], [0.703, 9.109, 6.058], [6.442, 7.043, 11.594], [2.755, 3.398, 11.861], [4.77, 10.093, 9.821], [10.112, 3.799, 6.209], [4.005, 2.777, 9.722], [3.948, 5.728, 8.887], [1.507, 2.741, 7.814], [5.454, 5.847, 9.35], [8.442, 8.766, 12.043], [4.466, 10.074, 11.441], [2.897, 5.339, 9.978], [5.602, 0.49, 16.806], [10.449, 8.764, 18.894], [10.093, 0.638, 21.291], [8.345, 10.022, 21.004], [5.846, 9.543, 12.111], [6.593, 9.7, 22.816], [8.344, 7.298, 20.812], [8.341, 2.048, 20.805], [8.232, 1.763, 18.416], [8.403, 7.13, 17.529], [7.231, 0.589, 14.308], [4.842, 8.552, 22.393], [2.04, 3.9, 15.231], [6.33, 8.618, 19.02], [1.342, 8.554, 22.397], [1.342, 4.775, 21.007], [0.952, 1.711, 17.274], [4.842, 10.022, 21.001], [8.342, 3.299, 22.391], [2.462, 0.069, 16.256], [8.343, 4.773, 21.004], [10.054, 5.972, 19.261], [8.38, 5.079, 18.449], [3.094, 2.007, 22.76], [3.097, 7.258, 22.769], [4.908, 5.309, 17.223], [6.592, 5.887, 21.295], [3.065, 0.184, 19.065], [1.34, 10.305, 18.014], [1.784, 8.461, 17.274], [4.84, 4.774, 21.005], [6.589, 7.259, 22.764], [6.592, 2.007, 22.758], [2.495, 3.75, 18.352], [10.206, 0.916, 19.217], [4.839, 7.299, 20.809], [3.08, 6.401, 19.072], [4.84, 2.048, 20.804], [10.089, 2.006, 22.763], [1.342, 10.023, 21.004], [3.092, 0.638, 21.289], [1.339, 7.301, 20.814], [5.298, 2.923, 15.236], [8.413, 8.571, 18.882], [8.344, 8.551, 22.395], [3.223, 8.705, 15.703], [3.091, 9.7, 22.817], [1.339, 2.05, 20.807], [4.841, 3.299, 22.39], [10.094, 9.698, 22.82], [10.09, 7.256, 22.773], [2.809, 4.891, 16.748], [10.092, 5.889, 21.298], [1.154, 7.068, 18.577], [1.341, 3.301, 22.393], [6.594, 0.636, 21.289], [3.091, 5.889, 21.297], [4.998, 6.917, 18.598], [1.066, 5.841, 17.01], [9.549, 3.435, 18.71], [6.618, 0.776, 19.236], [0.899, 2.806, 18.888], [5.069, 10.178, 18.482], [5.428, 0.923, 14.947], [6.592, 4.447, 22.818], [6.672, 5.928, 19.218], [3.131, 6.643, 15.592], [9.638, 6.445, 14.454], [2.331, 5.898, 12.512], [10.092, 4.446, 22.82], [6.318, 4.243, 16.267], [3.09, 4.447, 22.82], [8.322, 4.922, 16.467], [1.432, 1.628, 15.092], [6.616, 5.924, 15.006], [4.373, 9.835, 14.518], [7.02, 3.466, 18.092], [8.201, 6.764, 15.529], [10.164, 0.246, 15.092], [8.463, 0.053, 15.659], [1.343, 6.231, 14.383], [8.429, 10.132, 17.638], [8.296, 1.826, 16.443], [8.004, 8.648, 15.376]]}, "structure_after_r2SCAN": {"cell_angstrom": [10.5, 10.5, 28.0], "elements": "O Si O O O O Si O O O Si O O Si O O Si Si Si O O Si O O O Si Si O Si O O O Si O O Si Si O O Si O Si O Si O O O O Si Si O O Si O O Si O O Si O O O O O O O Si O O O Si O O O Hf O O O O O Hf O O Hf O O Hf O O O Hf O O O Hf O O O Hf O Hf O O O O O O O O O O O Hf O O Hf Hf Hf O O Hf O O Hf Hf Hf Hf Hf Hf Hf O O O Hf Hf Hf O O O O O O Hf O O Y O O O Ta O Ta Y O O O", "tags": "010010001011001101110100101100110100100110001000000100100001011101101111112212221112112212212112212111222112122222112122222121222111111121111212111111111111", "positions_angstrom": [[7.891, 5.193, 6.318], [9.317, 1.807, 10.387], [6.822, 0.282, 8.048], [1.609, 0.13, 7.999], [1.938, 1.47, 10.243], [0.536, 1.276, 5.877], [8.693, 3.921, 6.982], [8.406, 7.182, 8.02], [3.237, 9.35, 11.815], [0.491, 7.145, 7.912], [8.918, 4.642, 10.111], [7.802, 1.821, 9.843], [2.058, 3.404, 5.368], [9.74, 7.282, 8.958], [9.705, 6.07, 10.074], [7.072, 8.869, 9.845], [4.563, 2.6, 8.257], [1.969, 9.717, 12.841], [3.228, 5.009, 11.666], [7.428, 4.81, 10.733], [5.439, 8.671, 7.751], [9.803, 9.391, 11.274], [3.94, 5.146, 5.23], [1.858, 6.798, 5.639], [2.065, 8.74, 14.136], [4.308, 0.776, 5.928], [6.098, 5.685, 10.936], [0.669, 9.127, 12.023], [6.03, 9.64, 8.902], [7.02, 7.79, 5.845], [1.96, 0.793, 13.106], [4.313, 1.269, 11.744], [7.302, 1.797, 8.314], [9.873, 8.685, 9.774], [4.41, 7.724, 5.484], [0.564, 7.515, 6.316], [7.011, 8.588, 11.453], [9.622, 7.086, 5.688], [4.414, 2.258, 5.18], [3.194, 2.174, 11.005], [9.55, 0.52, 11.304], [1.221, 1.483, 8.801], [6.127, 2.892, 8.355], [3.434, 6.524, 5.966], [4.877, 4.99, 11.711], [3.928, 3.719, 7.302], [5.436, 10.142, 5.571], [4.317, 1.161, 7.52], [8.194, 6.815, 6.439], [3.628, 3.622, 5.713], [8.135, 2.38, 7.03], [4.752, 8.787, 17.356], [0.884, 2.815, 6.298], [3.536, 6.479, 7.575], [10.14, 1.524, 9.022], [1.424, 10.497, 6.377], [8.848, 4.271, 8.543], [2.868, 0.084, 5.64], [5.616, 8.594, 6.135], [9.61, 3.356, 10.875], [0.703, 9.109, 6.058], [6.462, 7.079, 11.617], [2.756, 3.461, 11.857], [4.803, 10.132, 9.824], [10.112, 3.799, 6.209], [3.966, 2.814, 9.699], [3.964, 5.816, 8.928], [1.507, 2.741, 7.814], [5.472, 5.946, 9.375], [8.506, 8.736, 12.015], [4.553, 10.176, 11.463], [2.919, 5.42, 10.014], [5.967, 0.68, 16.689], [10.784, 9.079, 18.819], [10.442, 0.968, 21.194], [8.694, 10.352, 20.908], [5.949, 9.622, 12.075], [6.942, 10.03, 22.719], [8.693, 7.628, 20.715], [8.69, 2.378, 20.708], [8.571, 2.085, 18.334], [8.762, 7.451, 17.452], [7.467, 0.849, 14.19], [5.191, 8.882, 22.296], [2.395, 4.179, 15.179], [6.675, 8.936, 18.9], [1.691, 8.884, 22.3], [1.69, 5.105, 20.91], [1.258, 2.035, 17.169], [5.191, 10.353, 20.905], [8.691, 3.629, 22.294], [2.769, 0.395, 16.158], [8.692, 5.103, 20.908], [10.421, 6.289, 19.162], [8.73, 5.404, 18.383], [3.442, 2.337, 22.664], [3.446, 7.588, 22.672], [5.275, 5.599, 17.146], [6.941, 6.217, 21.199], [3.391, 0.508, 18.96], [1.651, 10.63, 17.938], [2.076, 8.789, 17.169], [5.189, 5.105, 20.909], [6.938, 7.589, 22.667], [6.94, 2.337, 22.662], [2.86, 4.036, 18.262], [10.564, 1.238, 19.118], [5.188, 7.629, 20.712], [3.424, 6.71, 18.965], [5.189, 2.378, 20.708], [10.438, 2.336, 22.667], [1.691, 10.354, 20.907], [3.441, 0.968, 21.193], [1.688, 7.631, 20.718], [5.583, 3.204, 15.209], [8.757, 8.9, 18.802], [8.693, 8.881, 22.298], [3.526, 8.999, 15.637], [3.44, 10.03, 22.72], [1.688, 2.381, 20.71], [5.19, 3.629, 22.294], [10.443, 10.028, 22.723], [10.439, 7.586, 22.676], [3.21, 5.173, 16.676], [10.441, 6.219, 21.202], [1.505, 7.383, 18.486], [1.69, 3.632, 22.296], [6.943, 0.966, 21.192], [3.44, 6.22, 21.201], [5.343, 7.227, 18.511], [1.445, 6.138, 16.911], [9.902, 3.753, 18.599], [6.957, 1.1, 19.129], [1.247, 3.123, 18.793], [5.401, 10.483, 18.414], [5.69, 1.206, 14.879], [6.94, 4.778, 22.722], [7.024, 6.267, 19.13], [3.484, 6.949, 15.511], [9.916, 6.747, 14.379], [2.436, 6.013, 12.533], [10.44, 4.777, 22.724], [6.68, 4.493, 16.212], [3.439, 4.778, 22.724], [8.667, 5.228, 16.4], [1.727, 1.93, 15.012], [6.933, 6.183, 14.934], [4.59, 10.164, 14.376], [7.373, 3.8, 18.062], [8.493, 7.06, 15.47], [10.399, 0.61, 15.022], [8.704, 0.377, 15.582], [1.589, 6.487, 14.457], [8.796, 10.478, 17.558], [8.449, 2.159, 16.339], [8.264, 8.954, 15.33]]}, "run_times": ["melt and quench of 2 cells with the learned potential PET-MAD, 64 runs (156 atoms): 2,221 to 5,518 s each on 4 vCPUs (AMD EPYC, Intel Xeon).", "r²SCAN relaxation, 127 runs (156 atoms): 96 to 543 s each on 16 vCPUs (AMD EPYC, Intel Xeon).", "HSE06 single point, 4 runs (156 atoms): 345 to 803 s each on 16 vCPUs (AMD EPYC, Intel Xeon)."]}